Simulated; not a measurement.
{"material": "amorphous Y₀.₇Ga₀.₃O₁.₅ on Ge", "family": "amorphous insulators on silicon, germanium and other cubic channels", "design": {"channel": "Ge", "host": "Y", "guest": "Ga", "share": 0.3, "nitrogen": 0}, "what": "one cell of amorphous Y₀.₇Ga₀.₃O₁.₅", "formula": "Ga12Y28O60", "method": "Quenched from the melt with the learned potential PET-MAD, which also gave the vibrations, and relaxed with its cell in r²SCAN (our DFT code). The gap with vibrations is from one snapshot, so its difference from the gap at rest is noisy. A gap is at Γ. It passes over one filled level for every 20 anions, and up to as many empty ones that are spread over fewer than ten atoms. The optical permittivity is from r²SCAN in VASP.", "check_against_measurements": {"summary": "This method failed its check, against internal photoemission from one group on 12 channels and photoemission from seven groups on silicon. Between channels, a change in the insulator's conduction edge over the channel's valence edge was 0.68 eV off (root mean square), where 0.5 was allowed and predicting no change gives 0.70. A change of insulator was 0.69 eV off for electrons, against 0.64, and 0.87 for holes, against 0.92. Without silica, both were about twice as far off as predicting no change. Against internal photoemission, the conduction edges of insulators other than silica lay 0.5 eV too low on silicon, on average, and 0.5 eV too high on germanium. Barriers for holes were 0.7 eV too high on average, and Al₂O₃'s and HfO₂'s on silicon 0.9 to 2.3 eV too high. Nine of the alloy channels weren't compared, SiGe among them. The channel's gap, which the barrier for electrons subtracts, is unchecked, as are the density, the permittivity and the bonds.", "properties": {}}, "caveats": ["By our own rule, a cell is partly crystallised if its cations' strongest Bragg peak is over half a perfect crystal's. Glassy ones have 0.15 to 0.4 of it, and some lie between.", "The hybrid's gaps of these glasses can miss those of real films by about 2 eV either way. Silica's is 9.9 eV against a measured 8.9 (Afanas'ev and Stesmans, 2000)."], "quench_ps": 13.8, "partly_crystallised": false, "density_g_cm3": 5.147, "optical_permittivity_zz": 3.791, "gap_ev": {"r2scan": 3.901, "hse06": 4.939, "dielectric_dependent_pbe0": 5.801, "dielectric_dependent_pbe0_with_vibrations": 5.489}, "cations": {"Ga": {"anions_around": 4.5, "median_bond_angstrom": 1.88}, "Y": {"anions_around": 6.643, "median_bond_angstrom": 2.318}}, "largest_force_left_ev_angstrom": 0.027, "structure_from_learned_potential": {"lattice_angstrom": [[11.242, 0.0, 0.0], [0.0, 11.242, 0.0], [0.0, 0.0, 11.242]], "sites_fractional": [["Ga", 0.7849, 0.1079, 0.4352], ["Ga", 0.3825, 0.5279, 0.0611], ["Ga", 0.6306, 0.5017, 0.908], ["Y", 0.3076, 0.8541, 0.8301], ["Y", 0.8508, 0.4521, 0.0981], ["O", 0.5211, 0.2018, 0.2716], ["O", 0.6509, 0.3888, 0.541], ["Y", 0.7784, 0.1435, 0.1722], ["O", 0.425, 0.586, 0.2011], ["O", 0.1629, 0.6973, 0.8571], ["O", 0.5325, 0.2004, 0.8962], ["O", 0.9814, 0.944, 0.5763], ["O", 0.2294, 0.8389, 0.6145], ["Ga", 0.6041, 0.2891, 0.3927], ["O", 0.1388, 0.9612, 0.7953], ["O", 0.0059, 0.3717, 0.6981], ["O", 0.9178, 0.0839, 0.3378], ["O", 0.7188, 0.2993, 0.0614], ["Y", 0.7197, 0.5262, 0.4048], ["O", 0.7045, 0.9923, 0.5241], ["Y", 0.3512, 0.5342, 0.8134], ["O", 0.9485, 0.789, 0.0374], ["Ga", 0.8806, 0.6378, 0.5791], ["O", 0.2342, 0.1984, 0.6581], ["Y", 0.5872, 0.7279, 0.6574], ["O", 0.6008, 0.0845, 0.0835], ["Y", 0.9853, 0.276, 0.3466], ["Y", 0.8154, 0.0028, 0.688], ["O", 0.1855, 0.8958, 0.0409], ["O", 0.4169, 0.0233, 0.7611], ["O", 0.4997, 0.2223, 0.5082], ["O", 0.9028, 0.8738, 0.8152], ["O", 0.8324, 0.8248, 0.274], ["Y", 0.5819, 0.9968, 0.9], ["O", 0.9661, 0.5507, 0.9774], ["Y", 0.2473, 0.5098, 0.2902], ["Y", 0.1744, 0.0359, 0.5669], ["Y", 0.5088, 0.0223, 0.5879], ["O", 0.6196, 0.6681, 0.3031], ["O", 0.2193, 0.5151, 0.0823], ["Y", 0.1671, 0.3588, 0.5765], ["O", 0.5142, 0.8688, 0.2438], ["O", 0.7648, 0.2619, 0.3493], ["O", 0.295, 0.1602, 0.0008], ["O", 0.8847, 0.0185, 0.0792], ["Y", 0.1753, 0.3191, 0.0573], ["Y", 0.3405, 0.8808, 0.3598], ["Y", 0.351, 0.2175, 0.805], ["O", 0.16, 0.932, 0.3794], ["O", 0.7242, 0.3873, 0.8309], ["Y", 0.3393, 0.2098, 0.3711], ["O", 0.2227, 0.3843, 0.8785], ["O", 0.1441, 0.2085, 0.4328], ["Ga", 0.6915, 0.2453, 0.9042], ["O", 0.4145, 0.6585, 0.9696], ["O", 0.4066, 0.7068, 0.7316], ["O", 0.9302, 0.6447, 0.733], ["O", 0.9969, 0.7001, 0.4782], ["O", 0.3304, 0.6728, 0.3779], ["Y", 0.3084, 0.6722, 0.5684], ["Y", 0.0544, 0.8066, 0.7001], ["Y", 0.9828, 0.8926, 0.386], ["O", 0.7042, 0.5768, 0.0363], ["O", 0.9936, 0.3029, 0.1509], ["O", 0.3106, 0.3278, 0.1951], ["O", 0.3519, 0.0382, 0.4742], ["Ga", 0.48, 0.4003, 0.5613], ["Y", 0.485, 0.2571, 0.0864], ["Y", 0.1147, 0.6904, 0.0573], ["Y", 0.8212, 0.7052, 0.9004], ["O", 0.3352, 0.4003, 0.4578], ["O", 0.845, 0.177, 0.5761], ["O", 0.2102, 0.5369, 0.667], ["O", 0.1014, 0.6473, 0.2477], ["O", 0.4964, 0.5757, 0.53], ["O", 0.3576, 0.0412, 0.2189], ["O", 0.4287, 0.3875, 0.7155], ["O", 0.7594, 0.115, 0.8388], ["O", 0.5628, 0.4356, 0.3261], ["Y", 0.0656, 0.5103, 0.8098], ["Ga", 0.4841, 0.5893, 0.3584], ["Ga", 0.3099, 0.0026, 0.0654], ["Y", 0.6638, 0.8422, 0.3831], ["O", 0.4852, 0.4302, 0.9719], ["O", 0.8716, 0.5139, 0.2783], ["O", 0.497, 0.8405, 0.5056], ["O", 0.6393, 0.9038, 0.7342], ["O", 0.8723, 0.4862, 0.5234], ["O", 0.6982, 0.834, 0.019], ["Ga", 0.0004, 0.5813, 0.3578], ["Ga", 0.5337, 0.0335, 0.2245], ["O", 0.7395, 0.7026, 0.5262], ["Ga", 0.8265, 0.8688, 0.1199], ["Y", 0.8168, 0.3493, 0.6519], ["Y", 0.019, 0.9571, 0.9501], ["Y", 0.5509, 0.7302, 0.1055], ["O", 0.6594, 0.625, 0.8045], ["O", 0.427, 0.912, 0.9881], ["O", 0.6829, 0.03, 0.3033], ["O", 0.0903, 0.4458, 0.3963]]}, "structure_after_r2scan": {"lattice_angstrom": [[11.055, 0.031, 0.399], [0.031, 11.136, 0.343], [0.399, 0.343, 11.258]], "sites_fractional": [["Ga", 0.8034, 0.0907, 0.4162], ["Ga", 0.3772, 0.5379, 0.058], ["Ga", 0.6269, 0.5138, 0.9111], ["Y", 0.3212, 0.8384, 0.864], ["Y", 0.818, 0.4686, 0.1277], ["O", 0.5419, 0.1999, 0.2798], ["O", 0.6502, 0.365, 0.547], ["Y", 0.8088, 0.1632, 0.1574], ["O", 0.4376, 0.568, 0.1938], ["O", 0.1627, 0.6681, 0.864], ["O", 0.5112, 0.2063, 0.9113], ["O", 0.9919, 0.9401, 0.5617], ["O", 0.2136, 0.8243, 0.5296], ["Ga", 0.6165, 0.2834, 0.3967], ["O", 0.166, 0.9295, 0.7661], ["O", 0.996, 0.3601, 0.7119], ["O", 0.9493, 0.0743, 0.328], ["O", 0.7106, 0.3168, 0.0551], ["Y", 0.7132, 0.5318, 0.4349], ["O", 0.703, 0.9976, 0.5179], ["Y", 0.3234, 0.5311, 0.821], ["O", 0.9478, 0.7996, 0.0294], ["Ga", 0.8737, 0.6368, 0.5942], ["O", 0.2115, 0.1892, 0.6846], ["Y", 0.5845, 0.7403, 0.667], ["O", 0.6331, 0.0989, 0.0693], ["Y", 0.9828, 0.2714, 0.3718], ["Y", 0.8208, 0.0039, 0.6763], ["O", 0.1889, 0.8702, 0.0189], ["O", 0.4185, 0.0231, 0.7746], ["O", 0.4889, 0.2202, 0.5101], ["O", 0.9162, 0.8859, 0.8043], ["O", 0.862, 0.8293, 0.2763], ["Y", 0.5776, 0.006, 0.9067], ["O", 0.9432, 0.5559, 0.993], ["Y", 0.247, 0.5118, 0.292], ["Y", 0.1697, 0.0424, 0.5817], ["Y", 0.5038, 0.0256, 0.5903], ["O", 0.6258, 0.6728, 0.3017], ["O", 0.2139, 0.5117, 0.0889], ["Y", 0.1664, 0.3583, 0.5904], ["O", 0.5196, 0.88, 0.2532], ["O", 0.7756, 0.2489, 0.3434], ["O", 0.2195, 0.1252, 0.0033], ["O", 0.9041, 0.0322, 0.0601], ["Y", 0.1585, 0.3061, 0.075], ["Y", 0.3462, 0.877, 0.3699], ["Y", 0.3271, 0.2048, 0.8245], ["O", 0.1996, 0.9304, 0.2551], ["O", 0.7066, 0.3983, 0.8233], ["Y", 0.3435, 0.2117, 0.3688], ["O", 0.1975, 0.3754, 0.8919], ["O", 0.1503, 0.2066, 0.45], ["Ga", 0.6766, 0.2527, 0.9063], ["O", 0.4044, 0.677, 0.9688], ["O", 0.3933, 0.7032, 0.7256], ["O", 0.9258, 0.6481, 0.7417], ["O", 0.9934, 0.6983, 0.4837], ["O", 0.346, 0.6683, 0.3679], ["Y", 0.3193, 0.6571, 0.5597], ["Y", 0.0672, 0.7909, 0.6831], ["Y", 0.0257, 0.8822, 0.3625], ["O", 0.6834, 0.589, 0.0405], ["O", 0.9716, 0.3055, 0.1635], ["O", 0.3081, 0.3247, 0.1977], ["O", 0.3445, 0.0374, 0.4746], ["Ga", 0.4745, 0.3884, 0.5655], ["Y", 0.4914, 0.2669, 0.1013], ["Y", 0.1006, 0.6827, 0.0595], ["Y", 0.8188, 0.7223, 0.908], ["O", 0.3379, 0.4071, 0.4528], ["O", 0.8723, 0.177, 0.5481], ["O", 0.1896, 0.5423, 0.6672], ["O", 0.1049, 0.6578, 0.2582], ["O", 0.5073, 0.5627, 0.5242], ["O", 0.3879, 0.0859, 0.187], ["O", 0.389, 0.3801, 0.7104], ["O", 0.7487, 0.1459, 0.8027], ["O", 0.5928, 0.4339, 0.3204], ["Y", 0.0404, 0.499, 0.8237], ["Ga", 0.4928, 0.5744, 0.3471], ["Ga", 0.2823, 0.9889, 0.1029], ["Y", 0.674, 0.8409, 0.38], ["O", 0.4728, 0.4408, 0.9624], ["O", 0.868, 0.5221, 0.2983], ["O", 0.5009, 0.8444, 0.512], ["O", 0.6417, 0.9093, 0.7412], ["O", 0.8629, 0.4854, 0.546], ["O", 0.7029, 0.8489, 0.0317], ["Ga", 0.9965, 0.5818, 0.3702], ["Ga", 0.5553, 0.0403, 0.2128], ["O", 0.737, 0.7076, 0.534], ["Ga", 0.8353, 0.8866, 0.1235], ["Y", 0.8124, 0.3242, 0.663], ["Y", 0.0416, 0.964, 0.9312], ["Y", 0.5439, 0.7438, 0.1101], ["O", 0.6636, 0.6447, 0.8109], ["O", 0.4298, 0.9123, 0.0156], ["O", 0.7125, 0.0209, 0.2793], ["O", 0.0868, 0.4421, 0.4073]]}, "run_times": ["r²SCAN and HSE06 on the channel's crystal in our DFT code (8 atoms): 44 s on 16 vCPUs (Intel Xeon).", "melt, quench and vibrations of the glass with PET-MAD, 6 runs (100 atoms): 1,458 to 2,044 s each on 4 vCPUs (AMD EPYC).", "r²SCAN relaxation of the glass in our DFT code, 6 runs (100 atoms): 153 to 437 s each on 16 vCPUs (AMD EPYC, Intel Xeon).", "levels of the glass in our DFT code, once with HSE06 and twice with dielectric-dependent PBE0, 6 runs (100 atoms): 248 to 917 s each on 16 vCPUs (AMD EPYC, Intel Xeon).", "melt and quench of the insulator on the channel with PET-MAD, 10 runs (229 atoms): 571 to 1,191 s each on 16 vCPUs (AMD EPYC, Intel Xeon).", "r²SCAN relaxation of the stack in our DFT code, 10 runs (229 atoms): 255 to 550 s each on 16 vCPUs (AMD EPYC, Intel Xeon)."]}